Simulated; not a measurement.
{"formula": "Ba2CdSe3", "space_group": "Pnma", "property": "orbital make-up of the electronic states", "method": {"name": "r²SCAN+rVV10, with Löwdin's projections of the states", "program": "our DFT code", "known_error": "In our tests on 61 crystals, our DFT code and VASP agreed within 0.05 eV on a centre and 1 point on a share nine times in ten, but another choice of orbitals often changes a share by 10 to 60% of itself, and typically moves a centre by 0.1 eV, or by 0.3 for an early metal's d and 0.7 for a metal's p."}, "notes": ["Our DFT code projects the states on free atoms' orbitals, made orthogonal by Löwdin's method, and our own script averages over energy, so counts and shares are approximate.", "A shell's centre is the mean energy of the middle 80% of its filled states, over all its element's atoms, and its marks are the means around their 10% and 90% points. Its count includes its share of the bonds, so a formally empty shell has one too.", "In our tests against measurement (in arXiv:1505.05245 and arXiv:2007.11150), r²SCAN put the d states of Zn and Cd 1.6 to 3.2 eV too high.", "Energies are from the valence-band top, and states are counted down to −17 eV. A shell may have gaps between its marks, so its centre is a mean and needn't be a level. Weight in a distant band can pull a mark far out, and the centre too.", "The shares of the highest filled and the lowest empty state are means over any states that are degenerate with them. Those within 0.3 eV can differ, since a flatter band nearby can outweigh that state.", "The empty d shell of Ba is projected on for the shares, and not for the counts.", "The d shell of Ba is wide enough to take in part of the neighbours' states, so its weight in the filled states can be too high.", "These states are calculated without spin–orbit coupling, which would split Ba 5p and Se 4p.", "The remaining notes are on the crystal's structure and ground state.", "The gap in r²SCAN+rVV10 is typically 20 to 30% too narrow, by our tests."], "caution": "Some of these results are doubtful; see the notes after them.", "structure": {"cell": {"a": 9.241, "b": 4.5, "c": 17.914}, "sites": [["Ba", "4c", 0.0763, 0.25, 0.2143], ["Ba", "4c", 0.2405, 0.25, 0.9595], ["Cd", "4c", 0.1251, 0.25, 0.6332], ["Se", "4c", 0.0137, 0.25, 0.4039], ["Se", "4c", 0.1889, 0.25, 0.7772], ["Se", "4c", 0.3835, 0.25, 0.5718]], "relaxed_in": "r²SCAN+rVV10", "starting_structure": "a measured one from the Crystallography Open Database"}, "values": {"filled_shells": {"Ba 5p": {"electrons_per_atom": 6.0, "centre_eV": -12.32, "lower_mark_eV": -13.0, "upper_mark_eV": -11.3}, "Cd 4d": {"electrons_per_atom": 10.0, "centre_eV": -7.96, "lower_mark_eV": -8.1, "upper_mark_eV": -7.8}, "Se 4p": {"electrons_per_atom": 5.3, "centre_eV": -1.39, "lower_mark_eV": -3.2, "upper_mark_eV": -0.5}}, "shares_within_0.3_eV_of_the_valence_band_top_percent": {"Se 4p": 91, "Ba 5d": 4, "Cd 4d": 2, "the rest": 3}, "shares_within_0.3_eV_of_the_conduction_band_bottom_percent": {"Ba 5d": 37, "Se 4p": 12, "the rest": 51}, "shares_of_the_highest_filled_state_percent": {"Se 4p": 93, "Ba 5d": 3, "Cd 4d": 2, "the rest": 2}, "shares_of_the_lowest_empty_state_percent": {"Se 4p": 12, "Ba 5d": 5, "the rest": 83}}, "ground_state": {"method": "r²SCAN+rVV10", "program": "our DFT code", "energy_above_hull_meV_per_atom": 0, "magnetic_order": "none"}, "notes_on_the_results": {"notes": ["The highest energy at which Ba 5p holds most of the states is −12.00 eV, with no empty range between that and the next filled states.", "The rest of the states lies in shells that aren't named, such as most elements' outer s, or in no orbital, as between the atoms. At the conduction-band bottom it is so large that the named shells are a poor description. Most metals' empty p shells aren't projected on, so their neighbours' counts and shares take in part of that weight."]}, "run_times": {"this_property": ["Our DFT code, r²SCAN+rVV10 single point with density of states, 2 runs (24 atoms, 54 k-points, 312-point k-mesh for the density of states): 1.8 min each on 16 vCPUs (AMD EPYC).", "Of these, the runs added for the analysis of the shells (methods run: r²SCAN+rVV10) used 29 vCPU-minutes.", "Of these, the runs added for the analysis of the band edges (methods run: r²SCAN+rVV10) used 29 vCPU-minutes.", "A calculation may also rest on runs that weren't added for it."]}}